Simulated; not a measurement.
{"formula": "Y3ScO6", "space_group": "R-3", "property": "Seebeck coefficient against doping and temperature", "of": {"carriers": "electrons"}, "method": {"name": "Boltzmann equation at a constant relaxation time, on r²SCAN's bands with spin–orbit coupling", "program": "The DFT code and BoltzTraP2 26.3.1", "known_error": "In our only tests with gaps over 1 eV in r²SCAN, on three oxides and TiCoSb, whose gaps reach 2.2 eV, it fell short of all 14 measured coefficients, typically by a third."}, "notes": ["BoltzTraP2 interpolated the bands from 56 k-points that symmetry leaves distinct, and misses further points near the edges by about 4 meV.", "Each mass is that of one parabolic band with as many electrons and the same conductivity or Seebeck coefficient.", "The values without an axis are for grains of all orientations side by side.", "While one sign of carrier conducts, the coefficient depends on how the relaxation time changes with energy, and not on its length. The second set of values has scattering in proportion to the density of states, which in doped crystals missed measurements by more, nearly always falling short, and sometimes had the wrong sign.", "Doping only moves the Fermi level in the static crystal's bands, which is crude at 10²¹ per cm³. Phonon drag and polarons are left out, and whether the crystal can be so doped or so heated isn't calculated.", "The remaining notes are on the crystal's structure and ground state.", "The gap in r²SCAN is typically 20 to 30% too narrow, by our tests."], "values": {"net_doping_per_cm3": [1e+18, 1e+19, 1e+20, 1e+21], "seebeck_coefficient_microvolt_per_K": {"300 K": [-429, -236, -86, -82], "600 K": [-579, -384, -216, -132], "900 K": [-706, -509, -321, -174]}, "seebeck_coefficient_with_scattering_by_density_of_states_microvolt_per_K": {"300 K": [-373, -184, -25, 86], "600 K": [-486, -290, -107, 39], "900 K": [-583, -385, -192, -19]}, "seebeck_coefficient_by_axis_microvolt_per_K": {"a": {"300 K": [-427, -234, -85, -87], "600 K": [-580, -385, -218, -137], "900 K": [-709, -512, -324, -178]}, "c": {"300 K": [-432, -240, -88, -74], "600 K": [-579, -384, -212, -124], "900 K": [-702, -504, -315, -168]}}, "conductivity_over_relaxation_time_1e18_per_ohm_m_s": {"300 K": [0.043, 0.42, 3.4, 11], "600 K": [0.023, 0.23, 1.9, 9.2], "900 K": [0.011, 0.11, 1.1, 7.2]}, "conductivity_over_relaxation_time_by_axis_1e18_per_ohm_m_s": {"a": {"300 K": [0.04, 0.39, 3.0, 10], "600 K": [0.021, 0.21, 1.7, 8.6], "900 K": [0.011, 0.1, 0.97, 6.8]}, "c": {"300 K": [0.049, 0.49, 4.1, 13], "600 K": [0.028, 0.27, 2.2, 11], "900 K": [0.013, 0.13, 1.2, 8.2]}}, "fermi_level_above_the_conduction_band_bottom_eV": {"300 K": [-0.06, 0.0, 0.11, 0.23], "600 K": [-0.21, -0.09, 0.04, 0.18], "900 K": [-0.43, -0.25, -0.07, 0.13]}, "conductivity_mass_in_electron_masses": {"300 K": [0.66, 0.67, 0.84, 2.5], "600 K": [1.2, 1.2, 1.5, 3.0], "900 K": [2.5, 2.5, 2.7, 3.9]}, "seebeck_mass_in_electron_masses": {"300 K": [0.61, 0.61, 0.65, 2.9], "600 K": [0.97, 0.99, 1.2, 2.6], "900 K": [1.7, 1.7, 1.9, 2.6]}, "highest_power_factor_over_relaxation_time_1e10_W_per_m_K2_s": {"300 K": 7.6, "600 K": 16, "900 K": 22}, "doping_at_that_power_factor_per_cm3": {"300 K": 1e+21, "600 K": 1e+21, "900 K": 1e+21}, "seebeck_coefficient_at_that_power_factor_microvolt_per_K": {"300 K": -82, "600 K": -132, "900 K": -174}, "with_a_coefficient_of_at_least_100_microvolt_per_K": {"highest_power_factor_over_relaxation_time_1e10_W_per_m_K2_s": {"300 K": 2.9}, "doping_at_that_power_factor_per_cm3": {"300 K": 3e+19}, "seebeck_coefficient_at_that_power_factor_microvolt_per_K": {"300 K": -147}}, "gap_of_these_bands_eV": 5.18}, "structure": {"cell": {"a": 9.444, "c": 10.956}, "sites": [["Y", "18f", 0.0412, 0.267, 0.2058], ["Sc", "3a", 0, 0, 0], ["Sc", "3b", 0, 0, 0.5], ["O", "18f", 0.0277, 0.1856, 0.8797], ["O", "18f", 0.0274, 0.2092, 0.4033]], "relaxed_in": "r²SCAN", "starting_structure": "a calculated one from the Materials Cloud three-dimensional crystals database, as copied in the data set Massive Atomic Diversity"}, "ground_state": {"method": "r²SCAN", "program": "dft", "energy_above_hull_meV_per_atom": 0, "magnetic_order": "none"}, "notes_on_the_results": {"notes": ["The bands have a gap of 5.18 eV, against a gap of 5.20 eV without spin–orbit coupling.", "Within 0.3 eV of their bottom, the conduction bands have minima at Γ (one valley), at Γ (one valley, shared by 2 bands, 0.19 eV higher) and at the zone-boundary point k = (0.5, 0.5, 0) (3 valleys, 0.27 eV higher). Here k is in the reciprocal axes of the conventional cell. Valleys with a barrier of under 15 meV between them count as one.", "The highest power factor is sought among the dopings of 10¹⁷ to 10²¹ per cm³ that give the coefficient the carriers' own sign, and leave the Fermi level within 0.5 eV of the gap. At 300, 600 and 900 K it is still rising at one of those limits. At 300 K its coefficient is under 100 μV/K in size, so the carriers' own conduction of heat would leave a poor thermoelectric."]}, "run_times": {"this_property": ["r²SCAN+SOC single point with band energies, 3 runs (20 atoms, 54 k-points): from 40 s (bands at 26 k-points) to 58 s (bands at 15 k-points) on 16 vCPUs, summing to 2.4 min.", "BoltzTraP2, band interpolation and Boltzmann transport (20 atoms, 24 bands, 56 irreducible k-points): 5 s on 4 vCPUs (Intel Xeon).", "BoltzTraP2, band interpolation and search for valleys (20 atoms, 24 bands, 56 irreducible k-points): 2 s on 4 vCPUs (Intel Xeon).", "Together these used 39 vCPU-minutes."]}}